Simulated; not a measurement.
{"material": "amorphous Ta₈₂Al₁₈ oxide", "family": "optical oxide films and glasses", "design": {"base": "Ta", "second": "Al", "second_percent": 18, "third": null, "third_percent": 0, "fourth": null, "fourth_percent": 0}, "nominal_atomic_percent": {"Al": 5.42, "O": 69.88, "Ta": 24.7}, "method": "One cell of this glass, which learned potentials quenched from the melt and DFT then relaxed. One cell's values scatter about the glass's. Springs kept the hot anions from pairing. So fast a quench leaves more disorder than a real glass has, and the composition may really crystallise or unmix. VASP then calculated the cells in r²SCAN+rVV10 at one k-point, without spin. A cell counts as relaxed if no force is over 0.15 eV/Å. A learned potential proposes how the ions follow a strain or a field, and directions in which it slides are pinned. That can leave one cell's modulus a fifth too high. The moduli are Voigt's averages, an upper bound. Neighbours are counted within 1.32 times the cation's usual distance to its three nearest anions, and their means are over the cations. The mean bond length averages each kind of bond's median. The formation energy is from the elements' crystals and molecules, whose runs had their own cutoff and k-meshes, with no correction. The electrons' responses are plain r²SCAN's. The spectrum is of independent electrons on a finer mesh, with the empty bands raised by HSE06's shift. Tauc's line is fitted where α is 30,000 to 200,000 per cm, and no gap is given where it ends well below the cells' lowest transitions. The index is at 633 nm, from ε∞ in a finite field, with that spectrum's dispersion.", "check_against_measurements": {"summary": "Against measurements on dense films and bulk glasses of oxides and oxynitrides, this method's mean error, and its root-mean-square error in a change, were: density 1% low and 5% (45 cases); Young's modulus 18% low and 21% (29 cases); index 1% high and 3% (34 cases); dielectric constant κ 3% low and 37% (76 cases); Tauc gap 13% low and 23% (31 cases, and 1 with no value). Over amorphous materials of all sorts, they were 1% high and 2% for 50 bond lengths, and 1% high and 13% for 53 coordination numbers. No formation energy or thermal conductivity was compared.", "properties": {"density": {"bar": "met", "least_change_taken_as_resolved": "12%"}, "Young's modulus": {"bar": "missed, with an error in a change of 21% (23% among films), against a bar of 11% and 64% for predicting no change", "least_change_taken_as_resolved": "26%"}, "refractive index": {"bar": "missed, with an error in a change of 4.1% among films, against a bar of 3.5% and 19% for predicting no change", "least_change_taken_as_resolved": "7%"}, "dielectric constant κ": {"bar": "missed, with an error in a change of 37% (45% among films), against a bar of 15% and 90% for predicting no change", "least_change_taken_as_resolved": "57%"}, "Tauc gap": {"bar": "missed, with an error in a change of 23%, against a bar of 9% and 39% for predicting no change", "least_change_taken_as_resolved": "26%"}, "mean bond length": {"bar": "missed, with an error in a change of 2.7% among films, against a bar of 2% and 22% for predicting no change", "least_change_taken_as_resolved": "4%"}, "mean coordination number": {"bar": "missed, with an error in a change of 13% (15% among films), against a bar of 10% and 69% for predicting no change", "least_change_taken_as_resolved": "17%"}}}, "atoms_in_the_cell": {"Al": 5, "O": 70, "Ta": 25}, "density_g_per_cm3": 6.967, "youngs_modulus_gpa": 88.322, "mean_coordination": 5.467, "mean_bond_length_angstrom": 1.932, "formation_energy_ev_per_atom": -3.043, "bulk_modulus_gpa": 51.693, "shear_modulus_gpa": 36.339, "failures": [], "structure_from_the_learned_potential": {"cubic_cell_side_angstrom": 11.177, "positions_angstrom": {"Al": [[2.849, 4.435, 3.772], [4.12, 1.62, 4.87], [10.842, 2.054, 7.149], [1.877, 10.727, 10.104], [3.913, 7.551, 3.565]], "O": [[9.609, 1.021, 3.751], [7.586, 10.575, 4.258], [8.115, 7.547, 4.405], [4.392, 6.195, 0.822], [5.641, 7.43, 3.034], [6.32, 4.061, 0.879], [5.763, 1.345, 4.379], [2.889, 0.134, 1.364], [5.954, 4.929, 3.451], [10.037, 3.182, 2.508], [0.405, 0.002, 2.78], [6.765, 0.29, 11.037], [3.459, 7.21, 7.787], [0.711, 7.077, 5.004], [8.316, 4.326, 8.354], [8.189, 3.418, 4.159], [1.733, 1.306, 10.514], [2.639, 5.022, 5.688], [9.424, 11.062, 1.209], [5.07, 9.457, 7.762], [7.948, 1.616, 6.102], [1.32, 5.753, 7.868], [6.138, 3.405, 7.126], [7.942, 5.976, 2.279], [5.816, 8.719, 5.369], [11.11, 0.541, 6.194], [2.378, 3.741, 10.816], [1.244, 6.432, 1.144], [4.009, 3.374, 4.687], [7.443, 2.614, 10.002], [0.652, 9.996, 0.077], [6.629, 7.188, 7.812], [1.033, 2.115, 1.744], [8.317, 8.882, 10.577], [3.532, 7.609, 5.348], [9.796, 5.668, 4.238], [10.454, 3.176, 5.858], [9.471, 2.115, 8.332], [5.059, 5.744, 6.355], [7.3, 1.681, 2.164], [4.143, 1.681, 6.636], [10.006, 9.059, 3.621], [1.121, 2.735, 7.9], [4.645, 1.998, 0.478], [3.021, 3.775, 2.014], [9.903, 2.194, 0.106], [2.962, 0.776, 3.978], [1.488, 8.775, 2.326], [9.566, 6.94, 6.692], [3.498, 4.045, 8.148], [3.572, 0.177, 9.357], [8.963, 4.967, 11.113], [1.246, 8.283, 7.404], [10.421, 9.323, 6.018], [7.036, 9.366, 1.968], [1.294, 10.045, 4.749], [3.853, 9.292, 3.275], [9.863, 7.778, 1.178], [8.954, 6.783, 9.275], [7.569, 5.439, 5.944], [6.828, 6.823, 0.172], [0.341, 7.558, 10.149], [0.877, 10.748, 8.594], [2.909, 10.577, 6.777], [2.572, 5.972, 10.093], [11.057, 4.236, 9.626], [2.643, 9.013, 9.98], [6.266, 0.882, 8.182], [3.124, 6.055, 3.066], [1.115, 4.087, 3.876]], "Ta": [[8.662, 6.903, 11.112], [1.937, 7.529, 9.201], [6.476, 2.152, 0.504], [4.456, 0.106, 7.819], [7.564, 1.358, 4.177], [10.527, 3.917, 4.18], [2.723, 5.373, 0.885], [10.083, 7.675, 5.016], [2.419, 10.435, 2.985], [10.657, 10.653, 4.413], [4.43, 4.041, 6.543], [2.078, 6.688, 6.259], [1.106, 10.165, 6.889], [8.175, 6.105, 7.659], [9.401, 3.49, 10.029], [1.713, 4.149, 8.953], [10.463, 1.464, 1.841], [7.466, 2.27, 7.825], [2.645, 1.988, 0.753], [6.87, 8.805, 3.827], [7.915, 10.212, 0.578], [7.688, 5.21, 4.087], [6.092, 5.761, 1.635], [0.466, 8.31, 0.82], [5.069, 7.775, 6.88]]}}, "structure_relaxed_by_dft": {"cubic_cell_side_angstrom": 11.126, "positions_angstrom": {"Al": [[2.822, 4.416, 3.762], [4.107, 1.617, 4.84], [10.814, 2.072, 7.101], [1.874, 10.695, 10.148], [3.86, 7.551, 3.544]], "O": [[9.611, 1.062, 3.747], [7.577, 10.539, 4.185], [8.058, 7.534, 4.339], [4.326, 6.242, 0.764], [5.583, 7.362, 3.031], [6.232, 4.054, 0.855], [5.754, 1.342, 4.371], [2.85, 0.063, 1.267], [5.927, 4.879, 3.41], [9.967, 3.174, 2.412], [0.425, 11.094, 2.747], [6.748, 0.291, 10.95], [3.418, 7.188, 7.776], [0.71, 7.039, 4.972], [8.309, 4.274, 8.281], [8.176, 3.433, 4.13], [1.667, 1.341, 10.48], [2.611, 4.974, 5.646], [9.342, 10.977, 1.278], [5.049, 9.418, 7.777], [7.952, 1.605, 6.055], [1.299, 5.714, 7.833], [6.13, 3.395, 7.052], [7.887, 5.995, 2.193], [5.81, 8.69, 5.388], [11.085, 0.556, 6.178], [2.421, 3.713, 10.778], [1.172, 6.356, 1.148], [4.007, 3.365, 4.64], [7.414, 2.611, 9.936], [0.6, 9.962, 0.137], [6.584, 7.13, 7.834], [1.052, 2.109, 1.795], [8.323, 8.791, 10.549], [3.505, 7.588, 5.328], [9.754, 5.669, 4.181], [10.426, 3.196, 5.819], [9.462, 2.083, 8.29], [5.032, 5.746, 6.295], [7.289, 1.703, 2.14], [4.106, 1.679, 6.604], [9.999, 9.017, 3.59], [1.155, 2.711, 7.85], [4.625, 1.947, 0.487], [3.039, 3.747, 2.008], [9.883, 2.107, 0.056], [2.97, 0.834, 3.864], [1.607, 8.672, 2.314], [9.523, 6.955, 6.674], [3.528, 4.052, 8.129], [3.547, 0.176, 9.366], [8.911, 4.881, 11.092], [1.21, 8.228, 7.385], [10.4, 9.297, 5.978], [6.923, 9.305, 1.925], [1.341, 10.018, 4.725], [3.943, 9.31, 3.301], [9.807, 7.726, 1.267], [8.905, 6.676, 9.286], [7.54, 5.45, 5.897], [6.751, 6.782, 0.116], [0.281, 7.536, 10.136], [0.881, 10.669, 8.616], [2.897, 10.515, 6.773], [2.505, 5.928, 10.048], [11.04, 4.206, 9.609], [2.604, 8.948, 10.036], [6.235, 0.893, 8.14], [3.105, 6.032, 3.035], [1.082, 4.096, 3.805]], "Ta": [[8.606, 6.824, 0.021], [1.886, 7.508, 9.179], [6.45, 2.15, 0.48], [4.431, 0.109, 7.82], [7.555, 1.384, 4.139], [10.441, 3.89, 4.115], [2.692, 5.35, 0.895], [10.027, 7.632, 4.968], [2.439, 10.383, 2.954], [10.645, 10.616, 4.394], [4.416, 4.028, 6.496], [2.061, 6.647, 6.24], [1.083, 10.126, 6.898], [8.152, 6.088, 7.646], [9.377, 3.447, 9.964], [1.733, 4.12, 8.921], [10.424, 1.441, 1.803], [7.457, 2.27, 7.771], [2.639, 1.978, 0.768], [6.783, 8.797, 3.791], [7.864, 10.141, 0.563], [7.64, 5.241, 4.042], [5.999, 5.763, 1.6], [0.449, 8.259, 0.858], [5.046, 7.736, 6.874]]}}, "run_times": ["melt and quench on the learned potential PET-MAD-S 1.6 (with VASP's single points, to correct its pressure), 5 runs (99 to 100 atoms): 6,946 to 9,806 s each on 4 vCPUs (AMD EPYC).", "r²SCAN+rVV10 relaxation in VASP, 6 runs (99 to 100 atoms): 428 to 1,641 s each on 16 vCPUs (AMD EPYC, Intel Xeon).", "r²SCAN response to a field in VASP, 4 runs (99 to 100 atoms): 1,171 to 2,159 s each on 16 vCPUs (AMD EPYC, Intel Xeon).", "r²SCAN+rVV10 force constants in VASP, 4 runs (99 to 100 atoms): 468 to 894 s each on 16 vCPUs (AMD EPYC, Intel Xeon).", "r²SCAN+rVV10 elastic constants in VASP, 6 runs (99 to 100 atoms): 626 to 1,293 s each on 16 vCPUs (AMD EPYC, Intel Xeon).", "HSE06 levels in VASP, 4 runs (99 to 100 atoms): 209 to 467 s each on 16 vCPUs (AMD EPYC).", "r²SCAN optical spectrum in VASP, 4 runs (99 to 100 atoms): 417 to 936 s each on 16 vCPUs (AMD EPYC, Intel Xeon).", "melt and quench on the learned potential PET-MAD-S 1.6 (99 atoms): 3,576 s on 4 vCPUs (Intel Xeon)."]}